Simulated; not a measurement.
{"formula": "KAgZnS2", "space_group": "Cmme", "property": "spin–orbit splittings at the band edges", "method": {"name": "r²SCAN with spin–orbit coupling", "program": "dft", "known_error": "In our tests on 11 semiconductors with no atom heavier than tellurium, r²SCAN's split-off energies were typically 5% under the measured ones (in Carrier and Wei, arXiv:cond-mat/0403409), while its gaps are usually too narrow, and its spin splittings have had only one test against measurement (Sakano et al., arXiv:1205.3005)."}, "notes": ["The bands, and so the gap, were made self-consistent with spin–orbit coupling, with no atom moved.", "The crystal has an inversion, which with time reversal keeps every level twofold, so no band's spins are split.", "The remaining notes are on the crystal's structure and ground state.", "r²SCAN+rVV10 puts Cu's and Ag's filled d levels too high, so such a compound's gap is typically 0.6 to 1.1 eV too narrow, and can close."], "structure": {"cell": {"a": 5.749, "b": 13.104, "c": 6.248}, "sites": [["K", "4g", 0, 0.25, 0.2627], ["Ag", "4c", 0, 0, 0], ["Zn", "4b", 0.25, 0, 0.5], ["S", "8m", 0, 0.109, 0.6974]], "relaxed_in": "r²SCAN+rVV10", "starting_structure": "a calculated one from the Alexandria database"}, "values": {"r²SCAN_gap_without_the_coupling_eV": 2.18, "r²SCAN_gap_with_the_coupling_eV": 2.18, "valence_top_at": "Γ", "conduction_bottom_at": "Γ", "valence_spin_splitting_meV": 0, "valence_spin_splitting_coefficient_α_eV_Å": 0, "conduction_spin_splitting_meV": 0, "conduction_spin_splitting_coefficient_α_eV_Å": 0}, "ground_state": {"method": "r²SCAN+rVV10", "program": "dft", "energy_above_hull_meV_per_atom": 32, "magnetic_order": "none"}, "notes_on_the_results": {"notes": ["Without the coupling, neither edge is a threefold level that lies clear of the other bands, so no split-off energy is given.", "The remaining notes are on the crystal's structure and ground state.", "The crystal's relaxation began in space group P2/c with 10 atoms in the primitive cell, and ended within 0.03 Å of the higher symmetry of space group Cmme."]}, "run_times": {"this_property": ["r²SCAN single point, 2 runs (10 atoms): 13 s (48 k-points) and 25 s (162 k-points) on 4 vCPUs (Intel Xeon).", "r²SCAN single point with band energies (10 atoms, 48 k-points, bands at 113 k-points): 12 s on 16 vCPUs (Intel Xeon).", "r²SCAN single point with band energies (10 atoms, 48 k-points, bands at 5 k-points): 15 s on 4 vCPUs (Intel Xeon).", "r²SCAN+SOC single point with band energies (10 atoms, 48 k-points, with a search for the band edges over many further k-points): 22 s on 16 vCPUs (Intel Xeon).", "Together these used 13 vCPU-minutes."]}}